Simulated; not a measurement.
{"formula": "MgCuSb", "space_group": "F-43m", "property": "Bader charges", "method": {"name": "r²SCAN, with Bader's analysis of the density", "program": "our DFT code", "known_error": "In our tests on over 100 crystals, our DFT code's and VASP's mean charges of an element differed by 0.01 e in the median, and by about 0.3 e at most, in perchlorates, where our DFT code's match a calculation with all the electrons."}, "notes": ["A Bader charge is not an oxidation state: in a salt it's usually smaller, and in an alloy it also counts how the atoms share the space.", "Our own script averages the atoms' charges, and gives any maximum of the density on a bond between two like atoms of a non-metal or metalloid to those atoms.", "Electrons between the atoms, as in an electride, count as an atom's unless the density has a maximum there.", "The values leave out spin–orbit coupling."], "values": {"mean_charges_e": {"Mg": 1.62, "Cu": -0.66, "Sb": -0.96}, "mean_basin_volumes_Å3": {"Mg": 6.4, "Cu": 18.8, "Sb": 34.0}}, "structure": {"cell": {"a": 6.186}, "sites": [["Mg", "4a", 0, 0, 0], ["Cu", "4c", 0.25, 0.25, 0.25], ["Sb", "4b", 0.5, 0.5, 0.5]], "relaxed_in": "r²SCAN", "starting_structure": "a measured one from the Crystallography Open Database"}, "ground_state": {"method": "r²SCAN", "program": "our DFT code", "energy_above_hull_meV_per_atom": 0, "magnetic_order": "none"}, "run_times": {"this_property": ["Our DFT code, r²SCAN single point with Bader charges (3 atoms, 15×15×15 k-mesh): 6 s on 4 vCPUs (AMD EPYC)."]}}